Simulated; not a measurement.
{"formula": "Ag4Au2Ga", "space_group": "Cmmm", "property": "optical response and colour of a metal", "method": {"name": "r²SCAN", "program": "dft", "known_error": "In our tests on 21 metals, its reflectance near 633 nm missed the measured one by 4 percentage points in the median, but by 19 to 28 in copper, TiN and AuAl₂, and in an earlier test by 38 in VN."}, "notes": ["The spectrum is that of independent particles, without local fields or spin–orbit coupling. The free electrons' damping isn't calculated, but taken as 0.1 eV. The transitions between bands are smeared by 0.1 eV, and their lifetimes, which would smooth peaks and dips, are left out.", "A reflectance is a flat surface's at normal incidence, and the colour is that of its mirror reflection in daylight. They and ε are means over polarisations. The film is free-standing and has that mean ε, and the sunlight is AM1.5G. The sphere is far smaller than the wavelength, and a value for a range is a mean over photon energy.", "r²SCAN puts the filled d bands of Ag and Au too high, so any transitions from them begin too low, in a true metal by some tenths of an eV.", "The lowest plasmon is taken as the first energy at which ε₁ rises through zero with an ε₂ under 2, or under 5 if that zero is sharp."], "structure": {"cell": {"a": 7.69, "b": 8.159, "c": 4.095}, "sites": [["Ag", "4e", 0.25, 0.25, 0], ["Ag", "4h", 0.3159, 0, 0.5], ["Au", "4j", 0, 0.2, 0.5], ["Ga", "2a", 0, 0, 0]], "relaxed_in": "r²SCAN", "starting_structure": "a calculated one from the Alexandria database"}, "values": {"unscreened_plasma_energy_of_free_electrons_eV": 6.08, "least_unscreened_plasma_energy_over_polarisations_eV": 4.82, "polarisation_of_plasmon_and_onset": "along c", "lowest_plasmon_eV": null, "interband_onset_eV": null, "reflectance_percent": {"450 nm": 70, "550 nm": 69, "633 nm": 72, "650 nm": 74}, "permittivity_at_633_nm": {"ε1": -13, "ε2": 11}, "interband_ε2": {"0.5 eV": 74, "0.75 eV": 62, "1 eV": 42, "1.25 eV": 33, "1.5 eV": 19, "2 eV": 11, "3 eV": 5.5, "5 eV": 3.9}, "plasmonic_quality_−ε1/ε2_at_633_nm": 1.1, "colour_CIELAB": {"L*": 87, "a*": 0, "b*": 1, "C*": 1}, "sunlight_absorbed_by_an_opaque_piece_percent": 24, "daylight_through_a_10_nm_film_percent": 32, "width_of_hyperbolic_range_eV": 0.0, "absorption_of_a_small_sphere_in_water_um2_per_um3": {"400 to 700 nm": 24, "700 to 1350 nm": 2.5}, "mean_interband_ε2_from_800_to_2500_nm": 45}, "ground_state": {"method": "r²SCAN", "program": "dft", "energy_above_hull_meV_per_atom": 84, "magnetic_order": "none"}, "notes_on_the_results": {"notes": ["The free electrons' plasma energy is 6.08 eV (4.8 along a, 6.2 along b and 7.0 along c). The plasmon is given for light polarised along c, where the crystal conducts best. That polarisation's ε₁ first rises through zero at 5.68 eV, but with an ε₂ of 3.3 that is too damped to count as a plasmon. With such a loss a zero counts only if its width is under a fifth of its energy, and this one's width is 4.69 eV. That polarisation has no plasmon up to 22 eV.", "For light polarised along c, the ε₂ of the transitions between bands is already over 1 at 0.3 eV, the lowest energy that is looked at, so no onset is given.", "At 633 nm, by axis, ε is −7.0 + 14i along a, −14 + 13i along b and −17 + 6.5i along c. Depending on the polarisation, it reflects 60% along a, 72% along b and 85% along c, a contrast of 25 points.", "The absorption of a small sphere of it in water has no strong, clear peak between 0.5 and 5 eV, but rises to 100 μm² per μm³ by 5 eV. The sphere's plasmon needs ε₁ near −3.5 and a small ε₂.", "From 5.69 eV to 6.38 eV, ε₁ is negative for one polarisation and positive for another, and that is the widest of several such stretches. But to count as hyperbolic it has to be larger in size than ε₂ in both, and no such range is 0.05 eV wide. Within that stretch it comes nearest at 6.00 eV, where ε is −0.63 + 3.3i along a, −0.15 + 3.6i along b and 0.31 + 3.5i along c."]}, "run_times": {"this_property": ["r²SCAN single point with independent-particle optics (7 atoms, 448 k-points, 112-point k-mesh for the optics, 103 bands, k·p interpolation between the k-points): 60 s on 4 vCPUs (Intel Xeon)."]}}